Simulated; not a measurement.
{"property": "hyperfine couplings of a paramagnetic defect, as ESR and ENDOR would see them", "host": "monoclinic HfO₂", "formula": "HfO2", "defect": "an interstitial F next to an interstitial H", "symbol": "F_i–H_i", "charge": 1, "spin_S": "1/2", "method": "Every coupling is calculated by DFT, and not measured, in the plane-wave PAW program VASP 6.6.1 (a patched build), with the tensors as in Szász, Hornos, Marsman and Gali (Phys. Rev. B 88, 075202). Each is under its method's name: the screened hybrid HSE06; DD-PBE0, an unscreened hybrid with a share of 1/ε∞ = 0.22 of exact exchange (with ε∞ from r²SCAN in our DFT code); the meta-GGA r²SCAN; or the GGA PBEsol. With less exact exchange a trapped carrier tends to spread further. The cell has 144 sites, on r²SCAN's lattice from our DFT code, with the Γ point alone, a cutoff of 400 eV and the PAW files F, H, Hf_sv and O. The starting structure and the spin came from an earlier search over sites, shapes and spins, in r²SCAN and HSE06 in our DFT code. HSE06 relaxed it at that spin, aiming at forces under 0.05 eV/Å. Each method was then made self-consistent at that one structure and spin, from HSE06's orbitals. The contact term includes VASP's perturbative term for the core's polarisation at F and O, which VASP finds with a GGA's potential in every method. It leaves out the frozen core's polarisation at Hf. No quadrupole coupling is given for Hf, as the field gradient there depends too much on the PAW file or on spin–orbit coupling. The calculation is scalar-relativistic, with no spin–orbit coupling, and so has no g shift and no orbital term. It has no vibrations either. Nuclear spins, moments and abundances are from EasySpin's table, after Stone (IAEA INDC(NDS)-0658 and 0650).", "lab_check": "For nuclei other than transition-metal guests' own, the method passed its check against 73 measured couplings of 45 centres: HSE06's median error in a coupling's size was 7%, with 65 within 30%. DD-PBE0's was 7%, r²SCAN's 10% and PBEsol's 19%. HSE06's median error in 16 measured quadrupole couplings' sizes was 8%, and 58 of 71 centres had the point group of their source's model. Signs weren't checked, and many of the measured values were read from abstracts or from others' tables. Another 8 measured centres have no finished calculation.", "known_error": "In tests in HSE06 on a few centres, the largest coupling of the atom with the most spin changed by up to 7% in a cell twice as large (5 centres, in SiC, AlN, Si₃N₄ and HfO₂), by up to 3% with a higher cutoff and finer grids (9 centres), and by under 1% when relaxed further (10). In the first two of those tests, weaker couplings changed by up to 11% and 6%. All of those were at the Γ point. For five more centres in smaller cells of InGaZnO₄, In₂O₃ and ZnO, three of them at a mean-value point, the higher cutoff and finer grids changed none by over 4%. In narrower gaps the spin reaches further, and the errors are larger: for Se⁺ in Si, in PBEsol, 512 sites on a mesh changed the nearest Si's coupling by about 20%, and a weaker one by over a factor of two. Each PAW file was tested on a few small radicals or free ions, against all-electron X2C in PySCF in the same functional, with the coupling's operator by our own code. Each isotope below has VASP's error in a for the worst test with s-like spin, and for the worst with pure p or d spin, whose a comes from polarisation alone, where there was such a test. Those errors are percentages of the all-electron HSE06 value, and a positive one lies on the side away from zero. With p or d spin, much of r²SCAN's and PBEsol's difference from HSE06 in a is this error in the core's treatment, so b and the atoms' spins compare the functionals more fairly. The field gradients weren't tested in that way. Quadrupole couplings of B, Zn, Ga, Ge and In may be somewhat off. Searching 61 defects again, with three times the random moves, found a lower state at 7 of their 183 stable charges (4%).", "definitions": "Couplings are for H = S·A·I, with the state's whole spin S, and include the sign of the isotope's magnetic moment. The isotropic part a is the contact term. The axial part b is half of the dipolar principal value of largest size, so an axial tensor has a + 2b along its axis and a − b across it. At g = 2, 28.0 MHz splits a line by 1 mT. Vzz is the electric field gradient's principal value of largest size, and η is |Vxx − Vyy|/|Vzz|. In the methods other than HSE06, b and Vzz are from the principal values whose axes lie nearest to HSE06's. An atom's spin is the net spin, in electrons, of all the space that is nearer to it than to any other atom, so a vacancy's is shared among its neighbours. The parts by angular momentum are those within its PAW sphere, which misses much of a diffuse orbital and can take in some of a neighbour's. Places are in Å from the defect's middle. They and the axes are in the Cartesian frame of the primitive cell below. A small v is a vacancy.", "structure_in_HSE06": {"in_words": "One H lies between the sites, with 1 O at 0.97 Å. One F lies between the sites, with 6 O at 2.12 to 2.65 Å and 3 Hf at 2.22 to 2.48 Å. Those two atoms are 3.23 Å apart.", "atoms_as_element_x_y_z_spin": ["H -0.25 1.19 1.06 0.00", "F 0.25 -1.19 -1.06 0.08", "O 0.04 0.43 0.54 0.00", "O 0.81 2.72 1.19 0.00", "O 0.94 -0.34 -2.88 0.71", "Hf -0.53 0.79 -1.67 0.00", "O -1.98 2.18 2.09 0.00", "Hf -0.94 -1.49 0.89 0.00", "O -1.58 2.29 -0.52 0.00", "Hf 2.09 1.22 0.50 0.00", "Hf 2.38 -1.87 -2.16 0.00", "O 1.28 -3.45 -1.47 0.00", "O -2.09 -0.36 -0.71 0.00", "O -1.64 -2.93 -0.50 0.00", "O 0.80 -2.49 1.18 0.00", "O -0.23 -0.83 2.83 0.00", "Hf -0.94 3.79 0.91 0.00", "Hf -1.38 0.70 3.54 0.00", "O -2.51 -0.33 1.89 0.00", "O 0.35 1.79 3.79 0.00", "O 1.20 1.82 -1.33 0.00", "O 3.01 -0.36 -0.74 0.00", "Hf -3.17 1.14 0.48 0.00", "O 1.15 0.01 -5.07 0.20"]}, "spin_on_all_atoms_by_element": {"HSE06": {"F": 0.08, "H": 0.0, "Hf": -0.02, "O": 0.94}, "DD-PBE0": {"F": 0.08, "H": 0.0, "Hf": -0.02, "O": 0.94}, "r²SCAN": {"F": 0.08, "H": 0.0, "Hf": -0.02, "O": 0.94}, "PBEsol": {"F": 0.09, "H": 0.0, "Hf": -0.01, "O": 0.92}}, "isotopes": {"¹⁹F": {"I": "1/2", "γ/2π_MHz/T": 40.078, "natural_abundance_percent": 100.0, "tests_on_radicals": {"with s-like spin": {"all_electron_a_in_HSE06_MHz": 999, "VASP's_error_percent": {"HSE06": -1, "r²SCAN": 7, "PBEsol": 0}}, "with pure p spin": {"all_electron_a_in_HSE06_MHz": 153, "VASP's_error_percent": {"HSE06": 32, "r²SCAN": 205, "PBEsol": 59}}, "VASP's_error_in_b_in_HSE06_percent": 1}}, "¹H": {"I": "1/2", "γ/2π_MHz/T": 42.577, "natural_abundance_percent": 99.9885, "tests_on_radicals": {"with s-like spin": {"all_electron_a_in_HSE06_MHz": 1440, "VASP's_error_percent": {"HSE06": 0, "r²SCAN": 1, "PBEsol": 0}}}}, "¹⁷O": {"I": "5/2", "γ/2π_MHz/T": -5.774, "Q_barn": -0.0256, "natural_abundance_percent": 0.038, "tests_on_radicals": {"with s-like spin": {"all_electron_a_in_HSE06_MHz": -275, "VASP's_error_percent": {"HSE06": 3, "r²SCAN": 15, "PBEsol": 6}}, "with pure p spin": {"all_electron_a_in_HSE06_MHz": -58.8, "VASP's_error_percent": {"HSE06": 5, "r²SCAN": 69, "PBEsol": 19}}, "VASP's_error_in_b_in_HSE06_percent": 2}}, "¹⁷⁷Hf": {"I": "7/2", "γ/2π_MHz/T": 1.728, "Q_barn": 3.37, "natural_abundance_percent": 18.6, "tests_on_radicals": {"with pure d spin": "none", "with s-like spin": {"all_electron_a_in_HSE06_MHz": 511, "VASP's_error_percent": {"HSE06": 10, "r²SCAN": 10, "PBEsol": 12}}, "VASP's_error_in_b_in_HSE06_percent": -7}}}, "about_the_shells": "No symmetry was imposed on the runs. The approximate point group has those of the crystal's operations that keep the nearby atoms within 0.07 Å (0.2 Å in a flexible network, if its bonds match), and the main spins and their couplings within 15%, in HSE06 or on a mesh if one was run. Spins and tensors are averaged over it, since the supercell and its k-point often have less symmetry than the defect. Where they split like nuclei by more than that, the group found is too low. A shell is the nuclei of one element that lie about as far from the defect's middle and whose principal values match within about 5% of the largest, by symmetry or by chance. Its values are their mean, and its place, neighbours and axis are those of one of them. Only the defect's own atoms, those with the most spin and the most strongly coupled are given, and none that lies nearly as close to the defect's image in the next cell. The values are for one frozen structure, whose spin can be gathered on fewer atoms than ESR finds. A real centre that hops or tunnels between like distortions shows their average, and one on another of the host's sites may differ.", "approximate_point_group": "C1", "shells": [{"nucleus": "¹⁹F", "count": 1, "role": "the defect's own", "place_Å": "0.26 -1.19 -1.06", "from_the_nearest_atom_with_the_most_spin_Å": 2.12, "neighbours": "2 O at 2.12 to 2.29 Å and 3 Hf at 2.22 to 2.48 Å", "spin_on_each_atom": {"HSE06": 0.078, "DD-PBE0": 0.079, "r²SCAN": 0.083, "PBEsol": 0.091}, "spin_in_its_sphere_in_HSE06": {"s": 0.004, "p": 0.071}, "isotropic_a_MHz": {"HSE06": 326, "DD-PBE0": 319, "r²SCAN": 335, "PBEsol": 260}, "core's_part_of_a_in_HSE06_MHz": -105, "axial_b_MHz": {"HSE06": 154, "DD-PBE0": 155, "r²SCAN": 161, "PBEsol": 168}, "principal_values_in_HSE06_MHz": [633, 174, 170], "axis_of_b_in_HSE06": "-0.31 -0.40 0.86"}, {"nucleus": "¹H", "count": 1, "role": "the defect's own", "place_Å": "-0.26 1.19 1.06", "from_the_nearest_atom_with_the_most_spin_Å": 4.39, "neighbours": "1 O at 0.97 Å and 1 Hf at 2.41 Å", "spin_on_each_atom": {"HSE06": 0.0, "DD-PBE0": 0.0, "r²SCAN": 0.0, "PBEsol": 0.0}, "isotropic_a_MHz": {"HSE06": 0.14, "DD-PBE0": 0.16, "r²SCAN": 0.17, "PBEsol": 0.29}, "axial_b_MHz": {"HSE06": 0.83, "DD-PBE0": 0.82, "r²SCAN": 0.81, "PBEsol": 0.78}, "principal_values_in_HSE06_MHz": [1.8, -0.77, -0.61], "axis_of_b_in_HSE06": "-0.26 0.45 0.86"}, {"nucleus": "¹⁷O", "count": 1, "role": "the one with the most spin in HSE06", "place_Å": "0.94 -0.34 -2.88", "neighbours": "1 F at 2.12 Å, 3 Hf at 2.17 to 2.22 Å and 1 O at 2.23 Å", "spin_on_each_atom": {"HSE06": 0.714, "DD-PBE0": 0.703, "r²SCAN": 0.669, "PBEsol": 0.587}, "spin_in_its_sphere_in_HSE06": {"s": 0.013, "p": 0.611}, "isotropic_a_MHz": {"HSE06": -65.7, "DD-PBE0": -62.4, "r²SCAN": -104, "PBEsol": -42.6}, "core's_part_of_a_in_HSE06_MHz": 98.6, "axial_b_MHz": {"HSE06": -115, "DD-PBE0": -113, "r²SCAN": -109, "PBEsol": -93.4}, "principal_values_in_HSE06_MHz": [-296, 49.4, 49.0], "axis_of_b_in_HSE06": "-0.33 -0.41 0.85", "quadrupole_coupling_eQVzz/h_MHz": {"HSE06": -11.4, "DD-PBE0": -11.2, "r²SCAN": -10.4, "PBEsol": -8.62}, "η_in_HSE06": 0.2}, {"nucleus": "¹⁷O", "count": 1, "place_Å": "1.15 0.01 -5.07", "from_the_nearest_atom_with_the_most_spin_Å": 2.23, "neighbours": "3 Hf at 2.07 to 2.16 Å and 1 O at 2.23 Å", "spin_on_each_atom": {"HSE06": 0.203, "DD-PBE0": 0.209, "r²SCAN": 0.222, "PBEsol": 0.247}, "spin_in_its_sphere_in_HSE06": {"s": 0.008, "p": 0.179}, "isotropic_a_MHz": {"HSE06": -54.2, "DD-PBE0": -52.2, "r²SCAN": -62.2, "PBEsol": -40.5}, "core's_part_of_a_in_HSE06_MHz": 29.2, "axial_b_MHz": {"HSE06": -34.5, "DD-PBE0": -35.2, "r²SCAN": -37.1, "PBEsol": -39.3}, "principal_values_in_HSE06_MHz": [-123, -20.2, -19.2], "axis_of_b_in_HSE06": "-0.12 0.05 0.99", "quadrupole_coupling_eQVzz/h_MHz": {"HSE06": -3.0, "DD-PBE0": -3.09, "r²SCAN": -3.22, "PBEsol": -3.65}, "η_in_HSE06": 0.65}, {"nucleus": "¹⁷⁷Hf", "count": 1, "place_Å": "-0.13 -1.46 -4.39", "from_the_nearest_atom_with_the_most_spin_Å": 2.17, "neighbours": "7 O at 2.07 to 2.20 Å", "spin_on_each_atom": {"HSE06": -0.016, "DD-PBE0": -0.015, "r²SCAN": -0.015, "PBEsol": -0.012}, "spin_in_its_sphere_in_HSE06": {"s": -0.001, "p": -0.001, "d": -0.015}, "isotropic_a_MHz": {"HSE06": -18.6, "DD-PBE0": -18.2, "r²SCAN": -18.7, "PBEsol": -16.4}, "axial_b_MHz": {"HSE06": -0.77, "DD-PBE0": -0.76, "r²SCAN": -0.77, "PBEsol": -0.62}, "principal_values_in_HSE06_MHz": [-20.2, -18.4, -17.3], "axis_of_b_in_HSE06": "0.35 0.64 0.69"}, {"nucleus": "¹⁷⁷Hf", "count": 1, "place_Å": "0.35 0.74 -6.95", "from_the_nearest_atom_with_the_most_spin_Å": 4.25, "neighbours": "7 O at 2.04 to 2.24 Å", "spin_on_each_atom": {"HSE06": 0.005, "DD-PBE0": 0.006, "r²SCAN": 0.006, "PBEsol": 0.007}, "spin_in_its_sphere_in_HSE06": {"p": 0.001, "d": 0.004}, "isotropic_a_MHz": {"HSE06": 10.9, "DD-PBE0": 11.2, "r²SCAN": 11.2, "PBEsol": 9.82}, "axial_b_MHz": {"HSE06": 2.61, "DD-PBE0": 2.69, "r²SCAN": 2.8, "PBEsol": 3.25}, "principal_values_in_HSE06_MHz": [16.1, 8.32, 8.23], "axis_of_b_in_HSE06": "0.42 -0.41 0.81"}, {"nucleus": "¹⁷⁷Hf", "count": 1, "place_Å": "-0.53 0.79 -1.67", "from_the_nearest_atom_with_the_most_spin_Å": 2.21, "neighbours": "7 O at 2.05 to 2.32 Å and 1 F at 2.22 Å", "spin_on_each_atom": {"HSE06": -0.003, "DD-PBE0": -0.003, "r²SCAN": -0.003, "PBEsol": -0.002}, "spin_in_its_sphere_in_HSE06": {"d": -0.003}, "isotropic_a_MHz": {"HSE06": -8.69, "DD-PBE0": -8.36, "r²SCAN": -8.75, "PBEsol": -7.09}, "axial_b_MHz": {"HSE06": 0.95, "DD-PBE0": 0.96, "r²SCAN": 0.91, "PBEsol": 0.93}, "principal_values_in_HSE06_MHz": [-9.97, -9.32, -6.79], "axis_of_b_in_HSE06": "0.68 -0.56 -0.47"}, {"nucleus": "¹⁷⁷Hf", "count": 1, "place_Å": "2.84 1.16 -4.76", "from_the_nearest_atom_with_the_most_spin_Å": 3.06, "neighbours": "7 O at 2.05 to 2.24 Å", "spin_on_each_atom": {"HSE06": -0.006, "DD-PBE0": -0.006, "r²SCAN": -0.006, "PBEsol": -0.005}, "spin_in_its_sphere_in_HSE06": {"d": -0.005}, "isotropic_a_MHz": {"HSE06": -6.41, "DD-PBE0": -6.13, "r²SCAN": -5.86, "PBEsol": -3.99}, "axial_b_MHz": {"HSE06": -0.19, "DD-PBE0": -0.18, "r²SCAN": -0.18, "PBEsol": -0.1}, "principal_values_in_HSE06_MHz": [-6.8, -6.38, -6.06]}], "agreement_between_methods": {"about": "Each is against HSE06. The overlap is 1 − Σ|s − s′|/Σ(|s| + |s′|) over all atoms, and is 1 where their spins are the same. The counts and the mean are over the shells above that have a principal value of 5 MHz or more in HSE06, and the mean is of the changes' sizes, in the principal value whose axis lies nearest to that of HSE06's largest. DD-PBE0 has nearly HSE06's share of exact exchange in this host, so their agreement is little test.", "DD-PBE0": {"overlap_of_the_atoms'_spins": 0.99, "shells_with_the_same_sign_of_a": "7 of 7", "same_strongest_shell": true, "mean_change_in_the_largest_principal_value_percent": 2}, "r²SCAN": {"overlap_of_the_atoms'_spins": 0.96, "shells_with_the_same_sign_of_a": "7 of 7", "same_strongest_shell": true, "mean_change_in_the_largest_principal_value_percent": 5}, "PBEsol": {"overlap_of_the_atoms'_spins": 0.88, "shells_with_the_same_sign_of_a": "7 of 7", "same_strongest_shell": true, "mean_change_in_the_largest_principal_value_percent": 15}}, "host_crystal": {"space_group": "P2_1/c", "primitive_cell_Å": ["5.1136 0.0000 -0.0068", "0.0000 5.1816 0.0000", "-0.8647 0.0000 5.2237"], "supercell_matrix": [[-1, 2, -1], [1, 2, 1], [2, -1, -1]], "nearest_image_Å": 12.4}, "run_times": ["a rough start in PBEsol or PBEsol+U, an HSE06 relaxation, and the couplings in HSE06 and then in the three other methods, in VASP (146 atoms): 8,231 s on 16 vCPUs (AMD EPYC)."]}